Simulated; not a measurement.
{"formula": "TlGdS2", "space_group": "P6_3/mmc", "property": "magnetic ground state among collinear orders", "method": {"name": "r²SCAN+rVV10", "program": "dft", "known_error": "On compounds whose moments are Gd's in our tests, it told rightly whether a magnet has a net moment or is an antiferromagnet in 74 of 88, and gave a net moment to 14 of the 68 antiferromagnets. Its competing phases and elements may have used any of our builds. Put on one zero, their energies agreed within 0.13 meV per atom in nine of ten, but about one magnetic run in fifty ended in another state."}, "notes": ["The moments are spins alone, and a site's is that within a sphere whose radius is about 0.4 of its atom's shortest bond.", "The values with spin–orbit coupling rest on a further run, with no atom moved and the spins started along c. All the others leave it out.", "The gap in r²SCAN+rVV10 is typically 20 to 30% too narrow, by our tests.", "With spin–orbit coupling a gap in r²SCAN+rVV10 is usually too narrow, so it needn't be nearer the real one than the gap without.", "The nearest spins form triangles, whose three spins can't all be opposed. So a non-collinear order, which this search leaves out, may be lower."], "caution": "Some of these results are doubtful; see the notes after them.", "values": {"magnetic_order": "antiferromagnetic", "kind_of_order_is_decided_in_this_method": true, "net_moment_μB_per_formula_unit": 0.0, "site_moments_μB": {"Gd": [6.97, -6.97]}, "with_spin_orbit": {"sizes_of_spin_moments_μB": {"Gd": 6.94}}, "without_it_on_the_same_k_points": {"sizes_of_spin_moments_μB": {"Gd": 6.97}}, "list_of_orders": [{"order": "the ground state's order (spins opposed in 2/3 of the Gd–Gd pairs at 4.03 Å, 2/3 at 6.98 Å and all at 7.47 Å)", "energy_meV_per_magnetic_atom": -2.9}, {"order": "spins opposed in 2/3 of the Gd–Gd pairs at 4.03 Å, 2/3 at 6.98 Å and half at 7.47 Å", "energy_meV_per_magnetic_atom": -2.8}, {"order": "spins opposed in 2/3 of the Gd–Gd pairs at 4.03 Å, 2/3 at 6.98 Å and none at 7.47 Å", "energy_meV_per_magnetic_atom": -2.8}, {"order": "spins opposed in 2/3 of the Gd–Gd pairs at 4.03 Å, 1/3 at 6.98 Å and none at 7.47 Å", "energy_meV_per_magnetic_atom": -2.7}, {"order": "parallel spins", "energy_meV_per_magnetic_atom": 0}]}, "structure": {"cell": {"a": 4.03, "c": 14.935}, "sites": [["Tl", "2c", "1/3", "2/3", 0.25], ["Gd", "2a", 0, 0, 0], ["S", "4f", "1/3", "2/3", 0.6009]], "relaxed_in": "r²SCAN+rVV10", "starting_structure": "a calculated one from the Alexandria database"}, "ground_state": {"method": "r²SCAN+rVV10", "program": "dft", "energy_above_hull_meV_per_atom": 0}, "notes_on_the_results": {"notes": ["By their coarse meshes of k-points, the list's energies can be several meV off.", "Spins are opposed in 2/3 of the Gd–Gd pairs at 4.03 Å. The spins form alternating (102) layers, 3.2 Å apart.", "This is the lowest state found from eight collinear starts. The list's distances and energies, per Gd, are from rougher runs with fewer k-points, on the structure relaxed from parallel spins. With the full k-points, and relaxed only where that promised a gain, this state lies 2.8 meV per Gd below parallel spins. Relaxing this order promised next to no gain, so its structure is the one to which the parallel start relaxed. The list leaves out further states, from −2.7 up."]}}